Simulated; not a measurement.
{"material": "amorphous Zn₆₉Ga₁₉Sn₁₂ oxide", "nominal_atomic_percent": {"Ga": 8.58, "O": 54.85, "Sn": 5.42, "Zn": 31.15}, "how_its_cells_were_made": "The learned potential PET-MAD-S 1.6 cooled 6 melts of about 100 atoms (starting temperature 2800 to 3400 K) at 61 to 220 K/ps, with its pressure corrected to DFT's, to 45% of their starting temperature, and then to 300 K in a few ps. VASP, in r²SCAN+rVV10 without spin, then relaxed each glass's atoms and volume at 0 K. Springs kept the hot anions from pairing. So fast a quench leaves more disorder than a real glass has, and the composition may really crystallise or unmix.", "cell": "Number 4 of 6. One cell's values scatter about the glass's.", "atoms_in_the_cell": {"Ga": 8, "O": 55, "Sn": 6, "Zn": 31}, "structure": {"method": "A learned potential's quench, last relaxed in r²SCAN+rVV10 by our DFT code.", "cubic_cell_side_angstrom": 10.533, "positions_angstrom": {"Ga": [[5.96, 8.77, 1.08], [8.88, 5.74, 10.14], [9.89, 8.42, 7.37], [2.86, 1.19, 10.13], [5.5, 2.18, 8.83], [6.07, 4.82, 8.09], [4.27, 4.01, 5.78], [8.14, 1.18, 3.35]], "O": [[9.43, 7.14, 2.87], [6.69, 9.58, 10.1], [4.95, 10.24, 2.17], [0.36, 9.57, 8.51], [7.28, 8.8, 2.4], [9.86, 4.25, 9.59], [10.26, 2.4, 1.32], [8.08, 6.76, 5.77], [1.93, 10.03, 3.58], [1.59, 2.22, 3.43], [1.26, 0.43, 6.33], [5.38, 8.14, 7.95], [2.17, 7.7, 9.19], [2.73, 2.91, 6.04], [8.96, 1.27, 9.18], [4.77, 1.35, 10.26], [9.71, 0.22, 3.41], [8.42, 3.01, 3.63], [6.24, 5.71, 3.26], [4.2, 8.33, 0.55], [9.86, 7.22, 10.36], [6.13, 0.87, 7.69], [7.12, 0.46, 4.66], [10.21, 8.74, 5.58], [7.97, 4.86, 1.03], [3.97, 5.46, 1.46], [2.03, 5.05, 9.79], [7.57, 6.02, 8.78], [1.77, 7.71, 1.32], [10.32, 4.39, 5.09], [3.3, 0.12, 8.66], [2.59, 5.37, 7.05], [8.21, 9.04, 7.79], [9.94, 9.83, 0.88], [4.18, 0.37, 5.16], [5.65, 3.06, 5.07], [4.65, 3.43, 7.79], [2.01, 10.38, 0.7], [4.86, 5.64, 9.49], [1.5, 2.29, 9.05], [1.02, 4.64, 1.97], [6.54, 6.93, 0.66], [5.88, 8.28, 5.07], [2.62, 2.63, 0.85], [10.26, 6.64, 7.47], [5.63, 3.34, 1.87], [3.41, 4.7, 4.17], [2.76, 8.26, 6.36], [1.13, 6.64, 4.31], [6.59, 3.54, 9.59], [7.56, 1.26, 1.56], [9.3, 1.44, 6.5], [7.78, 3.89, 7.18], [5.29, 5.56, 6.48], [3.74, 8.0, 3.48]], "Sn": [[0.68, 8.7, 10.36], [2.43, 1.25, 4.95], [3.26, 6.58, 10.49], [0.95, 3.57, 0.18], [5.86, 4.94, 0.65], [3.1, 9.25, 2.07]], "Zn": [[8.02, 0.46, 7.64], [5.77, 1.31, 5.79], [8.47, 3.07, 8.83], [8.44, 3.03, 1.32], [3.95, 6.91, 7.22], [8.91, 3.17, 5.68], [9.25, 9.02, 2.53], [2.91, 3.71, 2.49], [1.52, 8.44, 4.8], [2.2, 9.59, 7.59], [5.05, 9.89, 8.8], [4.1, 8.97, 5.2], [7.66, 6.71, 2.32], [0.2, 1.18, 8.01], [6.86, 7.77, 9.24], [10.06, 0.1, 5.32], [6.15, 9.63, 3.72], [0.67, 0.8, 2.1], [2.63, 3.56, 7.98], [8.34, 0.1, 0.08], [4.23, 6.2, 3.27], [1.27, 6.09, 8.31], [6.38, 6.34, 5.04], [1.66, 5.05, 5.31], [5.56, 1.46, 1.46], [0.69, 6.48, 2.4], [6.93, 8.37, 6.59], [9.75, 6.72, 4.81], [0.04, 3.54, 3.33], [6.52, 3.77, 3.56], [8.72, 5.57, 7.14]]}}, "density": {"method": "The volume that VASP's r²SCAN+rVV10 gave after the learned potential's quench.", "known_error": "It was 4% from the measured density (root mean square) in 45 oxide glasses and dense films.", "g_per_cm3": 5.93}, "thermal_conductivity": {"method": "Calculated by the harmonic theory of Allen and Feldman, in r²SCAN+rVV10 without spin, by our plane-wave PAW DFT code. That relaxed the cell's atoms again at its volume, to 0.003 eV/Å, and found its force constants by perturbation theory, at 500 eV and Γ. They were interpolated to 4×4×4 wavevectors, with the long-ranged forces of the Born charges. A mode's diffusivity sums its couplings to the others by the heat flux, and we gave that sum's delta function a Gaussian's standard deviation of 0.97 meV, which is four spacings of the lower half of the modes. The modes have Bose–Einstein statistics, and the structure is frozen at every temperature. Anharmonicity, the long free paths of sound waves, any electrons' heat and a film's interfaces are left out.", "known_error": "It usually reads low, and it failed its check on films. For about 55 bulk oxide glasses at room temperature, it gave a median 0.8 of the measured value, and 0.65 to 1.1 for eight in ten. About a quarter of those were measured as diffusivities, which we multiplied by our own heat capacities. For 19 oxide and nitride films the median was 0.8 too, but that range was 0.5 to 1.6, and it predicted the changes between one laboratory's films no better than assuming none. In–Zn and In–Ga–Zn oxides read 0.45 to 0.75, and no oxide of Hf or Zr could be checked. Other temperatures are nearly unchecked, and the cold values can be much lower still, as Si₃N₄'s was at 100 K.", "at_300_k_w_per_m_k": 0.834, "along_x_y_and_z_at_300_k_w_per_m_k": [0.818, 0.853, 0.83], "by_temperature_w_per_m_k": {"100 K": 0.49, "150 K": 0.632, "200 K": 0.727, "250 K": 0.79, "300 K": 0.834, "400 K": 0.886, "500 K": 0.915, "600 K": 0.931}}, "dielectric_response": {"method": "Perturbation theory in r²SCAN+rVV10 by our DFT code, on a shifted 2×2×2 mesh, with the ions' part from the harmonic modes at Γ. One soft mode can dominate that part in a cell.", "known_error": "These weren't themselves checked against measurements. In 356 oxide cells both constants were a median 2% above those of a method in VASP, whose static constant erred by about 25% against measured oxides. That one was 1.6 to 1.8 times too high for five of nine films with much La or Zr, and only 0.4 to 0.6 of the four highest measured constants, those of Nb₂O₅, SrTa₂O₆, LaLuO₃ and a bismuth borate.", "electronic_dielectric_constant": 4.22, "static_dielectric_constant": 16.3, "mean_born_charges_e": {"Ga": 2.95, "O": -2.08, "Sn": 3.99, "Zn": 2.15}}, "notes_on_the_results": {"remarks": ["1 of the 6 melts showed Bragg peaks at first, and ended amorphous only when cooled again, faster."]}, "run_times": ["r²SCAN+rVV10 relaxation, perturbation theory with a field and Allen–Feldman sums in our DFT code (100 atoms): 493 s on 16 vCPUs (AMD EPYC)."]}